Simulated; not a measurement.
{"series": "Core levels of the products of the adsorption of Si(nPr)Cl3 on hydroxylated crystalline oxides", "what_changes": "the oxide", "about": "These values are gathered from the members' own records, and the series may have further members that aren't given here. A pair of members is compared in the methods that have both. The methods disagree on it if two put it in opposite orders, each by more than any stated margin, and it's otherwise too close to tell if one is within that margin. Signs are counted likewise. A percentage is null where the mean size is within the margin. Agreement between methods doesn't show that they're right.", "quantities": [{"quantity": "Si 2p3/2 binding energy from the clean face's vacuum level, in eV", "methods_and_checks": ["Plane-wave PAW DFT in VASP 6.6.1, as the difference of total energies with and without a core hole, corrected on a surface for the hole's periodic images. Each functional takes the same structure, which r²SCAN+rVV10 in our DFT code relaxed, mostly from a learned potential's proposal. Each element's binding energies are tied to one measured line, so the functionals' agreement on their size shows little, and it's their changes between members that test them. The runs have a frozen core, and on our test molecules r²SCAN's 2p shifts of Al, Si, P and S were on average 6 to 7% larger than all-electron PySCF's, by up to 0.6 eV, and some metals' were off by as large a share or more. A small shift whose initial- and final-state parts nearly cancel can be off by a larger one. A member with unlike atoms of an element gives the sort that its note names. Unless the quantity names an element, that atom can be of another element from one member to the next, as the one that binds comes first. Outside metals each face has its own zero, its vacuum level, so a change of binding energy between faces includes that of their potentials, and spectra wouldn't show it as it stands. Members can differ in their site and coverage, and their own records have the known errors."], "members": [{"member": "hydroxylated monoclinic ZrO₂(-111), with 4.5 bridging OH per nm²", "note": "2p3/2 of Si in C3H7Cl2Si, bonded to C and 2 Cl, and to 2 O of the surface; its sort is unchecked against measurements", "r²SCAN": 107.27, "HSE06": 107.41, "PBEsol": 107.09}, {"member": "hydroxylated monoclinic HfO₂(-111), with 2.3 terminal OH and 2.3 bridging OH per nm²", "note": "2p3/2 of Si in C3H7Cl2Si, bonded to C and 2 Cl, and to O of the surface; its sort is unchecked against measurements", "r²SCAN": 107.34, "HSE06": 107.43, "PBEsol": 107.19}], "agreement": {"margin": 0.1, "all methods": {"on_each_member's_sign": {"agree": 2, "disagree": 0}, "on_each_pair's_order": {"agree": 0, "disagree": 0, "too_close_to_tell": 1}}, "HSE06 against r²SCAN": {"on_each_member's_sign": {"agree": 2, "disagree": 0}, "on_each_pair's_order": {"agree": 0, "disagree": 0, "too_close_to_tell": 1}, "mean_difference": 0.115, "mean_absolute_difference_as_percent_of_the_mean_size": 0.1, "mean_absolute_difference_in_changes_between_members_as_percent_of_their_mean_size": null}, "PBEsol against r²SCAN": {"on_each_member's_sign": {"agree": 2, "disagree": 0}, "on_each_pair's_order": {"agree": 0, "disagree": 0, "too_close_to_tell": 1}, "mean_difference": -0.165, "mean_absolute_difference_as_percent_of_the_mean_size": 0.2, "mean_absolute_difference_in_changes_between_members_as_percent_of_their_mean_size": null}}}, {"quantity": "shift from free Si(nPr)Cl3's Si bonded to C and 3 Cl, in eV", "methods_and_checks": ["Plane-wave PAW DFT in VASP 6.6.1, as the difference of total energies with and without a core hole, corrected on a surface for the hole's periodic images. Each functional takes the same structure, which r²SCAN+rVV10 in our DFT code relaxed, mostly from a learned potential's proposal. Each element's binding energies are tied to one measured line, so the functionals' agreement on their size shows little, and it's their changes between members that test them. The runs have a frozen core, and on our test molecules r²SCAN's 2p shifts of Al, Si, P and S were on average 6 to 7% larger than all-electron PySCF's, by up to 0.6 eV, and some metals' were off by as large a share or more. A small shift whose initial- and final-state parts nearly cancel can be off by a larger one. A member with unlike atoms of an element gives the sort that its note names. Unless the quantity names an element, that atom can be of another element from one member to the next, as the one that binds comes first. Outside metals each face has its own zero, its vacuum level, so a change of binding energy between faces includes that of their potentials, and spectra wouldn't show it as it stands. Members can differ in their site and coverage, and their own records have the known errors."], "members": [{"member": "hydroxylated monoclinic ZrO₂(-111), with 4.5 bridging OH per nm²", "note": "2p3/2 of Si in C3H7Cl2Si, bonded to C and 2 Cl, and to 2 O of the surface; counted from free Si(nPr)Cl3's Si bonded to C and 3 Cl; its sort is unchecked against measurements", "r²SCAN": -1.63, "HSE06": -1.57, "PBEsol": -1.67}, {"member": "hydroxylated monoclinic HfO₂(-111), with 2.3 terminal OH and 2.3 bridging OH per nm²", "note": "2p3/2 of Si in C3H7Cl2Si, bonded to C and 2 Cl, and to O of the surface; counted from free Si(nPr)Cl3's Si bonded to C and 3 Cl; its sort is unchecked against measurements", "r²SCAN": -1.56, "HSE06": -1.55, "PBEsol": -1.57}], "agreement": {"margin": 0.1, "all methods": {"on_each_member's_sign": {"agree": 2, "disagree": 0}, "on_each_pair's_order": {"agree": 0, "disagree": 0, "too_close_to_tell": 1}}, "HSE06 against r²SCAN": {"on_each_member's_sign": {"agree": 2, "disagree": 0}, "on_each_pair's_order": {"agree": 0, "disagree": 0, "too_close_to_tell": 1}, "mean_difference": 0.035, "mean_absolute_difference_as_percent_of_the_mean_size": 2.2, "mean_absolute_difference_in_changes_between_members_as_percent_of_their_mean_size": null}, "PBEsol against r²SCAN": {"on_each_member's_sign": {"agree": 2, "disagree": 0}, "on_each_pair's_order": {"agree": 0, "disagree": 0, "too_close_to_tell": 1}, "mean_difference": -0.025, "mean_absolute_difference_as_percent_of_the_mean_size": 1.6, "mean_absolute_difference_in_changes_between_members_as_percent_of_their_mean_size": null}}}, {"quantity": "Cl 2p3/2 binding energy from the clean face's vacuum level, in eV", "methods_and_checks": ["Plane-wave PAW DFT in VASP 6.6.1, as the difference of total energies with and without a core hole, corrected on a surface for the hole's periodic images. Each functional takes the same structure, which r²SCAN+rVV10 in our DFT code relaxed, mostly from a learned potential's proposal. Each element's binding energies are tied to one measured line, so the functionals' agreement on their size shows little, and it's their changes between members that test them. The runs have a frozen core, and on our test molecules r²SCAN's 2p shifts of Al, Si, P and S were on average 6 to 7% larger than all-electron PySCF's, by up to 0.6 eV, and some metals' were off by as large a share or more. A small shift whose initial- and final-state parts nearly cancel can be off by a larger one. A member with unlike atoms of an element gives the sort that its note names. Unless the quantity names an element, that atom can be of another element from one member to the next, as the one that binds comes first. Outside metals each face has its own zero, its vacuum level, so a change of binding energy between faces includes that of their potentials, and spectra wouldn't show it as it stands. Members can differ in their site and coverage, and their own records have the known errors."], "members": [{"member": "hydroxylated monoclinic ZrO₂(-111), with 4.5 bridging OH per nm²", "note": "2p3/2 of Cl in C3H7Cl2Si, bonded to Si, and to Zr of the surface; the mean of 1 at 203.89 and 1 at 204.36 in r²SCAN; its sort is unchecked against measurements", "r²SCAN": 204.13, "HSE06": 204.15, "PBEsol": 204.12}, {"member": "hydroxylated monoclinic HfO₂(-111), with 2.3 terminal OH and 2.3 bridging OH per nm²", "note": "2p3/2 of Cl, bonded to Hf of the surface; its sort is unchecked against measurements", "r²SCAN": 202.83, "HSE06": 202.82, "PBEsol": 202.91}], "agreement": {"margin": 0.1, "all methods": {"on_each_member's_sign": {"agree": 2, "disagree": 0}, "on_each_pair's_order": {"agree": 1, "disagree": 0}}, "HSE06 against r²SCAN": {"on_each_member's_sign": {"agree": 2, "disagree": 0}, "on_each_pair's_order": {"agree": 1, "disagree": 0}, "mean_difference": 0.005, "mean_absolute_difference_as_percent_of_the_mean_size": 0.0, "mean_absolute_difference_in_changes_between_members_as_percent_of_their_mean_size": 2.3}, "PBEsol against r²SCAN": {"on_each_member's_sign": {"agree": 2, "disagree": 0}, "on_each_pair's_order": {"agree": 1, "disagree": 0}, "mean_difference": 0.035, "mean_absolute_difference_as_percent_of_the_mean_size": 0.0, "mean_absolute_difference_in_changes_between_members_as_percent_of_their_mean_size": 6.9}}}, {"quantity": "shift from free Si(nPr)Cl3's Cl bonded to Si, in eV", "methods_and_checks": ["Plane-wave PAW DFT in VASP 6.6.1, as the difference of total energies with and without a core hole, corrected on a surface for the hole's periodic images. Each functional takes the same structure, which r²SCAN+rVV10 in our DFT code relaxed, mostly from a learned potential's proposal. Each element's binding energies are tied to one measured line, so the functionals' agreement on their size shows little, and it's their changes between members that test them. The runs have a frozen core, and on our test molecules r²SCAN's 2p shifts of Al, Si, P and S were on average 6 to 7% larger than all-electron PySCF's, by up to 0.6 eV, and some metals' were off by as large a share or more. A small shift whose initial- and final-state parts nearly cancel can be off by a larger one. A member with unlike atoms of an element gives the sort that its note names. Unless the quantity names an element, that atom can be of another element from one member to the next, as the one that binds comes first. Outside metals each face has its own zero, its vacuum level, so a change of binding energy between faces includes that of their potentials, and spectra wouldn't show it as it stands. Members can differ in their site and coverage, and their own records have the known errors."], "members": [{"member": "hydroxylated monoclinic ZrO₂(-111), with 4.5 bridging OH per nm²", "note": "2p3/2 of Cl in C3H7Cl2Si, bonded to Si, and to Zr of the surface; the mean of 1 at -2.26 and 1 at -1.78 in r²SCAN; counted from free Si(nPr)Cl3's Cl bonded to Si; its sort is unchecked against measurements", "r²SCAN": -2.02, "HSE06": -2.0, "PBEsol": -2.01}, {"member": "hydroxylated monoclinic HfO₂(-111), with 2.3 terminal OH and 2.3 bridging OH per nm²", "note": "2p3/2 of Cl, bonded to Hf of the surface; counted from free Si(nPr)Cl3's Cl bonded to Si; its sort is unchecked against measurements", "r²SCAN": -3.32, "HSE06": -3.33, "PBEsol": -3.22}], "agreement": {"margin": 0.1, "all methods": {"on_each_member's_sign": {"agree": 2, "disagree": 0}, "on_each_pair's_order": {"agree": 1, "disagree": 0}}, "HSE06 against r²SCAN": {"on_each_member's_sign": {"agree": 2, "disagree": 0}, "on_each_pair's_order": {"agree": 1, "disagree": 0}, "mean_difference": 0.005, "mean_absolute_difference_as_percent_of_the_mean_size": 0.6, "mean_absolute_difference_in_changes_between_members_as_percent_of_their_mean_size": 2.3}, "PBEsol against r²SCAN": {"on_each_member's_sign": {"agree": 2, "disagree": 0}, "on_each_pair's_order": {"agree": 1, "disagree": 0}, "mean_difference": 0.055, "mean_absolute_difference_as_percent_of_the_mean_size": 2.1, "mean_absolute_difference_in_changes_between_members_as_percent_of_their_mean_size": 6.9}}}, {"quantity": "C 1s binding energy from the clean face's vacuum level, in eV", "methods_and_checks": ["Plane-wave PAW DFT in VASP 6.6.1, as the difference of total energies with and without a core hole, corrected on a surface for the hole's periodic images. Each functional takes the same structure, which r²SCAN+rVV10 in our DFT code relaxed, mostly from a learned potential's proposal. Each element's binding energies are tied to one measured line, so the functionals' agreement on their size shows little, and it's their changes between members that test them. The runs have a frozen core, and on our test molecules r²SCAN's 2p shifts of Al, Si, P and S were on average 6 to 7% larger than all-electron PySCF's, by up to 0.6 eV, and some metals' were off by as large a share or more. A small shift whose initial- and final-state parts nearly cancel can be off by a larger one. A member with unlike atoms of an element gives the sort that its note names. Unless the quantity names an element, that atom can be of another element from one member to the next, as the one that binds comes first. Outside metals each face has its own zero, its vacuum level, so a change of binding energy between faces includes that of their potentials, and spectra wouldn't show it as it stands. Members can differ in their site and coverage, and their own records have the known errors."], "members": [{"member": "hydroxylated monoclinic ZrO₂(-111), with 4.5 bridging OH per nm²", "note": "1s of C in C3H7Cl2Si, bonded to 2 H, C and Si; its sort is unchecked against measurements", "r²SCAN": 288.52, "HSE06": 288.6, "PBEsol": 288.65}, {"member": "hydroxylated monoclinic HfO₂(-111), with 2.3 terminal OH and 2.3 bridging OH per nm²", "note": "1s of C in C3H7Cl2Si, bonded to 2 H, C and Si; its sort is unchecked against measurements", "r²SCAN": 289.27, "HSE06": 289.34, "PBEsol": 289.37}], "agreement": {"margin": 0.1, "all methods": {"on_each_member's_sign": {"agree": 2, "disagree": 0}, "on_each_pair's_order": {"agree": 1, "disagree": 0}}, "HSE06 against r²SCAN": {"on_each_member's_sign": {"agree": 2, "disagree": 0}, "on_each_pair's_order": {"agree": 1, "disagree": 0}, "mean_difference": 0.075, "mean_absolute_difference_as_percent_of_the_mean_size": 0.0, "mean_absolute_difference_in_changes_between_members_as_percent_of_their_mean_size": 1.3}, "PBEsol against r²SCAN": {"on_each_member's_sign": {"agree": 2, "disagree": 0}, "on_each_pair's_order": {"agree": 1, "disagree": 0}, "mean_difference": 0.115, "mean_absolute_difference_as_percent_of_the_mean_size": 0.0, "mean_absolute_difference_in_changes_between_members_as_percent_of_their_mean_size": 4.0}}}, {"quantity": "shift from free Si(nPr)Cl3's C bonded to 2 H, C and Si, in eV", "methods_and_checks": ["Plane-wave PAW DFT in VASP 6.6.1, as the difference of total energies with and without a core hole, corrected on a surface for the hole's periodic images. Each functional takes the same structure, which r²SCAN+rVV10 in our DFT code relaxed, mostly from a learned potential's proposal. Each element's binding energies are tied to one measured line, so the functionals' agreement on their size shows little, and it's their changes between members that test them. The runs have a frozen core, and on our test molecules r²SCAN's 2p shifts of Al, Si, P and S were on average 6 to 7% larger than all-electron PySCF's, by up to 0.6 eV, and some metals' were off by as large a share or more. A small shift whose initial- and final-state parts nearly cancel can be off by a larger one. A member with unlike atoms of an element gives the sort that its note names. Unless the quantity names an element, that atom can be of another element from one member to the next, as the one that binds comes first. Outside metals each face has its own zero, its vacuum level, so a change of binding energy between faces includes that of their potentials, and spectra wouldn't show it as it stands. Members can differ in their site and coverage, and their own records have the known errors."], "members": [{"member": "hydroxylated monoclinic ZrO₂(-111), with 4.5 bridging OH per nm²", "note": "1s of C in C3H7Cl2Si, bonded to 2 H, C and Si; counted from free Si(nPr)Cl3's C bonded to 2 H, C and Si; its sort is unchecked against measurements", "r²SCAN": -2.08, "HSE06": -2.07, "PBEsol": -2.05}, {"member": "hydroxylated monoclinic HfO₂(-111), with 2.3 terminal OH and 2.3 bridging OH per nm²", "note": "1s of C in C3H7Cl2Si, bonded to 2 H, C and Si; counted from free Si(nPr)Cl3's C bonded to 2 H, C and Si; its sort is unchecked against measurements", "r²SCAN": -1.34, "HSE06": -1.33, "PBEsol": -1.33}], "agreement": {"margin": 0.1, "all methods": {"on_each_member's_sign": {"agree": 2, "disagree": 0}, "on_each_pair's_order": {"agree": 1, "disagree": 0}}, "HSE06 against r²SCAN": {"on_each_member's_sign": {"agree": 2, "disagree": 0}, "on_each_pair's_order": {"agree": 1, "disagree": 0}, "mean_difference": 0.01, "mean_absolute_difference_as_percent_of_the_mean_size": 0.6, "mean_absolute_difference_in_changes_between_members_as_percent_of_their_mean_size": 0.0}, "PBEsol against r²SCAN": {"on_each_member's_sign": {"agree": 2, "disagree": 0}, "on_each_pair's_order": {"agree": 1, "disagree": 0}, "mean_difference": 0.02, "mean_absolute_difference_as_percent_of_the_mean_size": 1.2, "mean_absolute_difference_in_changes_between_members_as_percent_of_their_mean_size": 2.7}}}, {"quantity": "shift from free Si(nPr)Cl3's C bonded to 2 H and 2 C, in eV", "methods_and_checks": ["Plane-wave PAW DFT in VASP 6.6.1, as the difference of total energies with and without a core hole, corrected on a surface for the hole's periodic images. Each functional takes the same structure, which r²SCAN+rVV10 in our DFT code relaxed, mostly from a learned potential's proposal. Each element's binding energies are tied to one measured line, so the functionals' agreement on their size shows little, and it's their changes between members that test them. The runs have a frozen core, and on our test molecules r²SCAN's 2p shifts of Al, Si, P and S were on average 6 to 7% larger than all-electron PySCF's, by up to 0.6 eV, and some metals' were off by as large a share or more. A small shift whose initial- and final-state parts nearly cancel can be off by a larger one. A member with unlike atoms of an element gives the sort that its note names. Unless the quantity names an element, that atom can be of another element from one member to the next, as the one that binds comes first. Outside metals each face has its own zero, its vacuum level, so a change of binding energy between faces includes that of their potentials, and spectra wouldn't show it as it stands. Members can differ in their site and coverage, and their own records have the known errors."], "members": [{"member": "hydroxylated monoclinic ZrO₂(-111), with 4.5 bridging OH per nm²", "note": "1s of C in C3H7Cl2Si, bonded to 2 H and 2 C; counted from free Si(nPr)Cl3's C bonded to 2 H and 2 C; its sort is unchecked against measurements", "r²SCAN": -1.87, "HSE06": -1.85, "PBEsol": -1.85}, {"member": "hydroxylated monoclinic HfO₂(-111), with 2.3 terminal OH and 2.3 bridging OH per nm²", "note": "1s of C in C3H7Cl2Si, bonded to 2 H and 2 C; counted from free Si(nPr)Cl3's C bonded to 2 H and 2 C; its sort is unchecked against measurements", "r²SCAN": -1.49, "HSE06": -1.48, "PBEsol": -1.49}], "agreement": {"margin": 0.1, "all methods": {"on_each_member's_sign": {"agree": 2, "disagree": 0}, "on_each_pair's_order": {"agree": 1, "disagree": 0}}, "HSE06 against r²SCAN": {"on_each_member's_sign": {"agree": 2, "disagree": 0}, "on_each_pair's_order": {"agree": 1, "disagree": 0}, "mean_difference": 0.015, "mean_absolute_difference_as_percent_of_the_mean_size": 0.9, "mean_absolute_difference_in_changes_between_members_as_percent_of_their_mean_size": 2.6}, "PBEsol against r²SCAN": {"on_each_member's_sign": {"agree": 2, "disagree": 0}, "on_each_pair's_order": {"agree": 1, "disagree": 0}, "mean_difference": 0.01, "mean_absolute_difference_as_percent_of_the_mean_size": 0.6, "mean_absolute_difference_in_changes_between_members_as_percent_of_their_mean_size": 5.3}}}, {"quantity": "shift from free Si(nPr)Cl3's C bonded to 3 H and C, in eV", "methods_and_checks": ["Plane-wave PAW DFT in VASP 6.6.1, as the difference of total energies with and without a core hole, corrected on a surface for the hole's periodic images. Each functional takes the same structure, which r²SCAN+rVV10 in our DFT code relaxed, mostly from a learned potential's proposal. Each element's binding energies are tied to one measured line, so the functionals' agreement on their size shows little, and it's their changes between members that test them. The runs have a frozen core, and on our test molecules r²SCAN's 2p shifts of Al, Si, P and S were on average 6 to 7% larger than all-electron PySCF's, by up to 0.6 eV, and some metals' were off by as large a share or more. A small shift whose initial- and final-state parts nearly cancel can be off by a larger one. A member with unlike atoms of an element gives the sort that its note names. Unless the quantity names an element, that atom can be of another element from one member to the next, as the one that binds comes first. Outside metals each face has its own zero, its vacuum level, so a change of binding energy between faces includes that of their potentials, and spectra wouldn't show it as it stands. Members can differ in their site and coverage, and their own records have the known errors."], "members": [{"member": "hydroxylated monoclinic ZrO₂(-111), with 4.5 bridging OH per nm²", "note": "1s of C in C3H7Cl2Si, bonded to 3 H and C; counted from free Si(nPr)Cl3's C bonded to 3 H and C; its sort is unchecked against measurements", "r²SCAN": -1.6, "HSE06": -1.59, "PBEsol": -1.58}, {"member": "hydroxylated monoclinic HfO₂(-111), with 2.3 terminal OH and 2.3 bridging OH per nm²", "note": "1s of C in C3H7Cl2Si, bonded to 3 H and C; counted from free Si(nPr)Cl3's C bonded to 3 H and C; its sort is unchecked against measurements", "r²SCAN": -1.3, "HSE06": -1.3, "PBEsol": -1.3}], "agreement": {"margin": 0.1, "all methods": {"on_each_member's_sign": {"agree": 2, "disagree": 0}, "on_each_pair's_order": {"agree": 1, "disagree": 0}}, "HSE06 against r²SCAN": {"on_each_member's_sign": {"agree": 2, "disagree": 0}, "on_each_pair's_order": {"agree": 1, "disagree": 0}, "mean_difference": 0.005, "mean_absolute_difference_as_percent_of_the_mean_size": 0.3, "mean_absolute_difference_in_changes_between_members_as_percent_of_their_mean_size": 3.3}, "PBEsol against r²SCAN": {"on_each_member's_sign": {"agree": 2, "disagree": 0}, "on_each_pair's_order": {"agree": 1, "disagree": 0}, "mean_difference": 0.01, "mean_absolute_difference_as_percent_of_the_mean_size": 0.7, "mean_absolute_difference_in_changes_between_members_as_percent_of_their_mean_size": 6.7}}}, {"quantity": "shift from the substrate's own line, of a surface atom that the species has changed, in eV", "methods_and_checks": ["Plane-wave PAW DFT in VASP 6.6.1, as the difference of total energies with and without a core hole, corrected on a surface for the hole's periodic images. Each functional takes the same structure, which r²SCAN+rVV10 in our DFT code relaxed, mostly from a learned potential's proposal. Each element's binding energies are tied to one measured line, so the functionals' agreement on their size shows little, and it's their changes between members that test them. The runs have a frozen core, and on our test molecules r²SCAN's 2p shifts of Al, Si, P and S were on average 6 to 7% larger than all-electron PySCF's, by up to 0.6 eV, and some metals' were off by as large a share or more. A small shift whose initial- and final-state parts nearly cancel can be off by a larger one. A member with unlike atoms of an element gives the sort that its note names. Unless the quantity names an element, that atom can be of another element from one member to the next, as the one that binds comes first. Outside metals each face has its own zero, its vacuum level, so a change of binding energy between faces includes that of their potentials, and spectra wouldn't show it as it stands. Members can differ in their site and coverage, and their own records have the known errors."], "members": [{"member": "hydroxylated monoclinic ZrO₂(-111), with 4.5 bridging OH per nm²", "note": "3d5/2 of surface Zr bonded to 7 O, and to Cl of the species; its sort is unchecked against measurements", "r²SCAN": 0.32, "HSE06": 0.32, "PBEsol": 0.3}, {"member": "hydroxylated monoclinic HfO₂(-111), with 2.3 terminal OH and 2.3 bridging OH per nm²", "note": "4f7/2 of surface Hf bonded to 6 O, and to Cl of the species; its sort is unchecked against measurements", "r²SCAN": 0.09, "HSE06": 0.09, "PBEsol": 0.08}], "agreement": {"margin": 0.1, "all methods": {"on_each_member's_sign": {"agree": 1, "disagree": 0, "too_close_to_tell": 1}, "on_each_pair's_order": {"agree": 1, "disagree": 0}}, "HSE06 against r²SCAN": {"on_each_member's_sign": {"agree": 1, "disagree": 0, "too_close_to_tell": 1}, "on_each_pair's_order": {"agree": 1, "disagree": 0}, "mean_difference": 0.0, "mean_absolute_difference_as_percent_of_the_mean_size": 0.0, "mean_absolute_difference_in_changes_between_members_as_percent_of_their_mean_size": 0.0}, "PBEsol against r²SCAN": {"on_each_member's_sign": {"agree": 1, "disagree": 0, "too_close_to_tell": 1}, "on_each_pair's_order": {"agree": 1, "disagree": 0}, "mean_difference": -0.015, "mean_absolute_difference_as_percent_of_the_mean_size": 7.3, "mean_absolute_difference_in_changes_between_members_as_percent_of_their_mean_size": 4.3}}}]}